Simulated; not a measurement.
{"formula": "MgMoO4", "space_group": "C2/m", "property": "relaxed structure and ground state", "method": {"name": "PBEsol", "program": "dft", "in_general": "The crystal is relaxed with density functional theory in a plane-wave PAW code, using PBEsol, a GGA functional, with spin. DFT starts from a learned potential's guess (PET-MAD or PET-OMat) where that lies near the starting structure, and from the starting structure too where the guess goes far. A few collinear magnetic orders are tried wherever a moment survives, and the relaxation keeps the starting symmetry unless such an order lowers it. All this is at 0 K, for perfectly ordered crystals, without zero-point energy, spin–orbit coupling, a Hubbard U or long-range dispersion forces."}, "values": {"volume_Å3_per_atom": 13.42, "density_g_per_cm3": 3.8, "formation_energy_eV_per_atom": -2.334, "band_gap_eV": 3.71, "least_direct_gap_eV": 3.75, "magnetic_order": "none"}, "structure": {"cell": {"a": 10.294, "b": 9.289, "c": 7.045, "beta": 107.03}, "sites": [["Mg", "4g", 0, 0.1794, 0], ["Mg", "4i", 0.2013, 0, 0.3582], ["Mo", "4h", 0, 0.2493, 0.5], ["Mo", "4i", 0.2696, 0, 0.9053], ["O", "4i", 0.1403, 0, 0.0391], ["O", "4i", 0.1997, 0, 0.6458], ["O", "8j", 0.042, 0.1525, 0.3039], ["O", "8j", 0.1342, 0.3445, 0.0276], ["O", "8j", 0.1413, 0.3557, 0.6085]], "relaxed_in": "PBEsol", "starting_structure": "a measured one from the Crystallography Open Database", "before_relaxation": {"space_group": "C2/m", "cell": {"a": 10.157, "b": 9.246, "c": 7.03, "beta": 105.9}, "sites": [["Mg", "4g", 0, 0.1766, 0], ["Mg", "4i", 0.1986, 0, 0.3593], ["Mo", "4h", 0, 0.2534, 0.5], ["Mo", "4i", 0.2712, 0, 0.9047], ["O", "4i", 0.1393, 0, 0.0383], ["O", "4i", 0.2003, 0, 0.6318], ["O", "8j", 0.0387, 0.1513, 0.3036], ["O", "8j", 0.1309, 0.3482, 0.0225], ["O", "8j", 0.1342, 0.3573, 0.6113]]}}, "measured": ["Measured at 293 K: a = 10.157 Å, b = 9.246 Å, c = 7.030 Å and β = 105.90° (Gemmi et al., Journal of Applied Crystallography, 2015; COD 2300504). The relaxed volume is 1.4% larger. In the measured cell, the relaxed fractional coordinates put every atom within 0.10 Å of its measured place."], "notes_on_the_results": {"notes": ["Relaxed MgMoO₄: space group C2/m, 24 atoms in the primitive cell, 13.42 Å³ per atom, 3.80 g/cm³", "Neighbours: Mg1 and Mg2 have 6 O at 2.03 to 2.17 Å [MgO₆ octahedron, angles 80 to 99°]. Mo1 and Mo2 have 4 O at 1.74 to 1.84 Å [MoO₄ tetrahedron, angles 105 to 120°]. O1 has 1 Mo at 1.84 Å and 3 Mg (1 at 2.15 and 2 at 2.17 Å). O2, O4 and O5 have 1 Mo at 1.74 to 1.76 Å and 1 Mg at 2.03 to 2.06 Å. O3 has 1 Mo at 1.80 Å and 2 Mg at 2.07 and 2.11 Å. The shortest Mg–Mg distance is 3.22 Å and Mg–Mo 3.45 Å.", "Formation energy: −2.334 eV per atom, from hcp Mg (space group P6_3/mmc), bcc Mo (space group Im-3m) and O₂ molecules.", "Magnetism: no moments survive from a start with parallel spins.", "Band gap (PBEsol): 3.71 eV, indirect, from the zone-boundary point k = (1, 0, 0) to Γ. The least direct gap is 3.75 eV, at Γ. Here k is in the reciprocal axes of the conventional cell."]}, "run_times": {"this_calculation": ["PBEsol single point, 2 runs (24 atoms): 13 s (36 k-points, spin-polarised) and 15 s (120 k-points) on 4 vCPUs (AMD EPYC).", "PBEsol relaxation (24 atoms, 36 k-points, 6 steps): 6 s on 16 vCPUs (AMD EPYC).", "PBEsol single point with band energies (24 atoms, 36 k-points, bands at 76 k-points): 6 s on 16 vCPUs (AMD EPYC).", "PBEsol single point with band energies, 3 runs (24 atoms, 36 k-points): from 10 s (bands at 17 k-points) to 14 s (bands at 20 k-points) on 4 vCPUs (AMD EPYC), summing to 35 s.", "Together these used 7.4 vCPU-minutes."]}}